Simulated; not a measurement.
{"step": "MoOCl2* → MoCl2* + O*", "face": "Mo(321)", "about": "Part of a network of reactions for the thermal atomic layer deposition of Mo on itself. The slab was cut from the crystal at rev-vdW-DF2's lattice (a = 3.149 Å), and is 8.2 Å thick, with its lowest 45% of atoms held. It has narrow (110) terraces, between close-packed steps. In rev-vdW-DF2's tests of this slab with Cl, CO and an adatom, a finer k-mesh than the energies' moved an energy of adsorption by up to 0.02 eV (0.9%), a wider cell (where the site was the same) by 0.010 eV (0.5%), and more held layers by 0.007 eV (0.4%), where the percentages are of those energies' mean size.", "method": "Plane-wave PAW DFT in our DFT code. rev-vdW-DF2 made the structures and vibrations, from starts that learned potentials proposed, and r²SCAN+rVV10, optB88-vdW and RPBE are single points on those structures. optB88-vdW is close kin to rev-vdW-DF2, so their agreement shows little, and RPBE has no dispersion, so it binds large fragments too weakly. A star marks what is adsorbed. Each fragment is alone in its cell on a clean face, where a film that grows is crowded and rough. Energies are electronic, with no zero-point energy unless they say so. The slab is Mo66, with its lowest 30 atoms held, in a cell of 1.11 nm² by 22.5 Å, with a dipole correction. Its k-mesh is 2×2 shifted for structures and 3×3 for energies, which are extrapolated from a Gaussian smearing of 0.2 eV. Each energy had a search for lower electronic states. rev-vdW-DF2's also tested for a magnet, and the other methods have spin only where it found one. Wavenumbers are with the slab held still, so by the reduced mass the stretch of a bond to one of its atoms is too low, by up to about half where that atom is much the lighter. Reactants and products are each at their lowest found, and apart, from runs that aren't among those timed here. Atoms count as bonded within 1.22 times the sum of their covalent radii plus 0.1 Å, and hollows of different stacking aren't told apart.", "search": "The learned potential PET-MAD began 36 scans and 80 guesses with the bonds half made, and refined the lowest, which it also tried at 24 other places. Another learned potential climbed from 32 copies of the lowest tops. DFT tried 1 of the lowest paths, and a lower one may exist. Moves between sites and conformers are taken to be faster than the step. One calculator jumped between all these structures, which is the likely cause of any warning on its trajectory's energy.", "known_errors": ["Against 15 barriers of small molecules on Ru, Rh, Ir and NiAl, derived from measurements (three are those of functionals that match molecular beams, one of them RPBE), the mean absolute error was 0.41 eV (46% of the mean size) in rev-vdW-DF2, 0.50 (55%) in r²SCAN+rVV10, 0.35 (39%) in optB88-vdW and 0.16 (18%) in RPBE. On average rev-vdW-DF2 put the 7 from the gas 0.56 eV (77%) too low, the 5 splittings on the surface 0.29 eV (31%) too low and the 3 recombinations 0.28 eV (22%) too high. In rev-vdW-DF2, 29 differences between them of over 0.2 eV (0.87 on average) were 58% off, and 86% had the right sign. So rev-vdW-DF2 missed our pass mark (0.2 eV and 25%, with differences under 50% off and 85% right in sign). RPBE met it. Trends between faces are barely tested. No measured case had a halogen, a precursor or a large ligand, or was on Mo or a silicide.", "In all 26 whole reactions that were checked against tabulated enthalpies (of metal halides, carbonyls and RuO₄), all four methods put the way from the gaseous precursor to the film too far uphill, by a mean 1.6 to 1.9 eV a molecule (47% to 57% of the mean size). Their spread doesn't show this error, and how it's shared among the steps is unknown.", "A random 162 steps were searched again on PET-MAD alone, about three times as hard and from another seed. In rev-vdW-DF2 its top was over 0.1 eV lower (about 14% of a typical barrier) in 24, and that much higher in 11. Only 10 of the lower ones were converged saddles that lead to the products, and those were at most 0.5 eV lower.", "As a test of the program alone, VASP made r²SCAN+rVV10 single points on the same structures for 1099 steps of smaller fragments without spin. Its barriers differed from our DFT code's by a mean 0.004 eV (0.6% of their mean size), and by at most 0.03."], "outcome": "The top is a saddle that was converged on DFT's forces, with a negative curvature along its mode. DFT relaxations from its two sides gave the structures before and after it. Those could stop at 0.05 eV/Å, so either may be a shelf and no true minimum.", "top_above_the_reactants_eV": {"rev-vdW-DF2": 0.38, "r²SCAN+rVV10": 0.39, "optB88-vdW": 0.36, "RPBE": 0.27, "range": "0.12 eV, 34% of their mean size (0.03 eV without RPBE)"}, "reaction_energy_eV": {"rev-vdW-DF2": -0.48, "r²SCAN+rVV10": -0.51, "optB88-vdW": -0.49, "RPBE": -0.61, "range": "0.13 eV, 25% of their mean size (0.03 eV without RPBE)", "signs": "agree"}, "rates": {"about": "By transition-state theory, at kT/h over the highest in free energy of the top and the two sides, with no tunnelling, diffusion or count of equivalent paths. Where two fragments meet, a constant is per site, and is to be multiplied by both coverages. The adsorbate's atoms vibrate harmonically on a rigid slab, with imaginary modes and those under 50 cm⁻¹ raised to that, which understates the entropy of what is loosely bound.", "°C": [200, 300, 400], "forward": {"rev-vdW-DF2_zero_point_change_to_the_top_eV": -0.02, "rev-vdW-DF2_prefactor_over_the_top_at_300_°C_per_s": "9.6e+12", "log10_rate_constant_per_s": {"rev-vdW-DF2": [9.2, 9.8, 10.3], "r²SCAN+rVV10": [9.0, 9.7, 10.2], "optB88-vdW": [9.3, 10.0, 10.4], "RPBE": [10.3, 10.8, 11.1], "range": [1.3, 1.1, 0.9], "range_without_RPBE": [0.3, 0.3, 0.2]}}, "backward": {"rev-vdW-DF2_zero_point_change_to_the_top_eV": -0.02, "rev-vdW-DF2_prefactor_over_the_top_at_300_°C_per_s": "7.8e+12", "log10_rate_constant_per_s": {"rev-vdW-DF2": [4.0, 5.5, 6.6], "r²SCAN+rVV10": [3.4, 5.1, 6.2], "optB88-vdW": [4.0, 5.5, 6.7], "RPBE": [3.7, 5.3, 6.5], "range": [0.6, 0.4, 0.5], "range_without_RPBE": [0.6, 0.4, 0.5]}}}, "in_rev-vdW-DF2": {"apart": {"MoOCl2*": "Mo to 6 Mo; Cl to 2 Mo; Cl to 1 Mo; O to 3 Mo", "MoCl2*": "Mo to 6 Mo; Cl to 2 Mo; Cl to 1 Mo", "O*": "O to 3 Mo"}, "along_the_path": {"before": {"eV_against_the_top_on_the_structures_mesh": -0.38, "parting_Mo1–O4_Å": 2.12, "bonded": "Mo to 6 Mo; Cl to 2 Mo; Cl to 1 Mo; O to 3 Mo"}, "top": {"eV_against_the_top_on_the_structures_mesh": 0.0, "parting_Mo1–O4_Å": 3.0, "bonded": "Mo to 6 Mo; Cl to 2 Mo; Cl to 1 Mo; O to 3 Mo"}, "after": {"eV_against_the_top_on_the_structures_mesh": -0.61, "parting_Mo1–O4_Å": 3.81, "bonded": "Mo to 6 Mo; Cl to 2 Mo; Cl to 1 Mo; O to 2 Mo"}}, "at_the_top": {"bonds_to_the_slab_Å": {"Mo1–Mo(s)": [2.41, 2.63, 2.75, 2.84, 3.0, 3.06], "Cl2–Mo(s)": [2.54, 2.55], "Cl3–Mo(s)": [2.53], "O4–Mo(s)": [1.93, 2.02, 2.48]}, "own_bonds_Å": {"Mo1–Cl2": 2.65, "Mo1–Cl3": 2.44}, "bader_charge_e": -1.78, "bader_charges_e": {"Mo1": 0.44, "Cl2": -0.59, "Cl3": -0.59, "O4": -1.04}, "work_function_eV": {"clean": 4.45, "with_it": 4.67}, "d_band_centre_of_the_bonded_atoms_when_clean_eV": -0.19, "largest_move_of_a_slab_atom_Å": 0.15, "wavenumbers_cm-1": "132i 60 77 105 132 140 168 201 246 274 412 511", "structure_Å": "Mo1 0.00 0.00 0.74; Cl2 -1.65 -1.42 2.24; Cl3 -0.43 2.13 1.83; O4 0.92 -2.85 0.91; Mo(s) 1.22 -1.88 -1.35; Mo(s) -0.84 0.01 -1.52; Mo(s) 0.16 2.40 -0.62; Mo(s) 2.15 0.53 -0.68; Mo(s) -2.83 -0.77 0.09; Mo(s) -0.92 -2.62 0.11; Mo(s) 1.27 -4.53 0.04"}}, "run_times": ["a search for a fragment's poses with the learned potential PET-MAD (70 atoms): 146 s on 16 vCPUs (AMD EPYC).", "a search for a step's saddles with the learned potential PET-MAD (70 atoms): 1,927 s on 16 vCPUs (AMD EPYC).", "rev-vdW-DF2 search for a saddle and its ends in our DFT code, with the learned potential PET-MAD choosing the steps (70 atoms): 607 s on 16 vCPUs (AMD EPYC).", "rev-vdW-DF2 relaxation of a slab in our DFT code (66 atoms): 29 s on 16 vCPUs (AMD EPYC).", "rev-vdW-DF2 single point on a slab in our DFT code, with a search for lower electronic states, 3 runs (66 to 70 atoms): 15 to 390 s each on 16 vCPUs (AMD EPYC).", "r²SCAN+rVV10 single point on a slab in our DFT code, with a search for lower electronic states, 2 runs (66 to 70 atoms): 109 to 233 s each on 16 vCPUs (AMD EPYC).", "optB88-vdW single point on a slab in our DFT code, with a search for lower electronic states, 2 runs (66 to 70 atoms): 31 to 61 s each on 16 vCPUs (AMD EPYC).", "RPBE single point on a slab in our DFT code, with a search for lower electronic states, 2 runs (66 to 70 atoms): 29 to 52 s each on 16 vCPUs (AMD EPYC).", "searches for saddles and their ends with a learned potential, and not DFT (70 atoms): 32 s on one shared H100.", "rev-vdW-DF2 force constants of an adsorbate by finite differences in our DFT code (70 atoms): 357 s on 16 vCPUs (AMD EPYC)."]}